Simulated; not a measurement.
{"formula": "BaSr2GaO4F", "space_group": "I4/mcm", "property": "point defect", "of": {"defect": "F vacancy"}, "method": {"name": "HSE06 supercell at one k-point, with the atoms held where r²SCAN left them after a search in PBEsol, and corrected for its size", "program": "VASP 6.6.1, with our DFT code for the band gap and the permittivities, and pydefect 0.10.1 for the correction", "known_error": "Seven anion vacancies' levels were 0.5 eV from measured ones on average."}, "notes": ["Charges from +1 to −1 were calculated, in a supercell of 72 atoms whose images lie 9.8 Å apart. There, at one mean-value k-point, away from Γ, VASP relaxed five defect structures with PBEsol, and then, with r²SCAN, the best at each charge that the defect held. A relaxation stops, often at its first step in the second functional, once it is predicted to gain under 4 meV more in the first or 8 meV in the second, and that gain is counted. One that runs out of steps may have up to 50 meV left. The size correction (after Kumagai and Oba) uses a static permittivity of 13.5 to 14.7 by axis.", "The remaining notes are on the crystal's structure and ground state.", "The gap in r²SCAN is typically 20 to 30% too narrow, by our tests."], "caution": "Some of these results are doubtful; see the notes after them.", "values": {"host_band_gap_eV": 5.73, "stable_charges": [1, 0, -1], "transition_levels": [{"charges": "+1/0", "above_valence_band_eV": 3.64, "below_conduction_band_eV": 2.09}, {"charges": "0/-1", "above_valence_band_eV": 5.01, "below_conduction_band_eV": 0.73}]}, "structure": {"cell": {"a": 6.904, "c": 11.427}, "sites": [["Ba", "4a", 0, 0, 0.25], ["Sr", "8h", 0.1676, 0.6676, 0], ["Ga", "4b", 0, 0.5, 0.25], ["O", "16l", 0.1432, 0.6432, 0.3577], ["F", "4c", 0, 0, 0]], "relaxed_in": "r²SCAN", "starting_structure": "a calculated one from the Materials Cloud three-dimensional crystals database, as copied in the data set Massive Atomic Diversity"}, "ground_state": {"method": "r²SCAN", "program": "our DFT code", "energy_above_hull_meV_per_atom": 0, "magnetic_order": "none"}, "notes_on_the_results": {"notes": ["VASP then ran HSE06 on three of the defect's structures and on the perfect cell, with the atoms held. Those are the states that were stable in r²SCAN or might become so, and the hybrid hasn't tested any other charge. The valence-band top is the perfect cell's highest level, moved by r²SCAN's step from its k-point to the true top, and the gap of 5.7 eV is HSE06's by our DFT code.", "As the Fermi level rises through the gap, the defect's charge goes from +1 to 0, then −1. (+1/0) lies 3.64 eV above the valence-band top and 2.09 eV below the conduction-band bottom. (0/−1) lies 5.01 eV above the valence-band top and 0.73 eV below the conduction-band bottom.", "Counting from the valence-band top, the study from r²SCAN's energies, in the same gap, has (+1/0) at 3.64 eV; (0/−1) at 5.06 eV.", "At a charge of +1, its 4 nearest Sr (at first 2.57 Å away) move about 0.1 Å outwards, its 2 nearest Ba (at first 2.86 Å away) move about 0.1 Å outwards, and its 8 nearest O (at first 3.11 Å away) move about 0.1 Å inwards. At a charge of 0, with one unpaired electron and 82% of the atoms' spin on two Ba and four Sr, its 4 nearest Sr (at first 2.57 Å away) move by under 0.05 Å on average, its 2 nearest Ba (at first 2.86 Å away) move by under 0.05 Å on average, and its 8 nearest O (at first 3.11 Å away) move by under 0.05 Å on average. At a charge of −1, its 4 nearest Sr (at first 2.57 Å away) move about 0.05 Å inwards, its 2 nearest Ba (at first 2.86 Å away) move about 0.05 Å inwards, and its 8 nearest O (at first 3.11 Å away) move about 0.05 Å outwards.", "HSE06 often makes so wide a gap too narrow, by a few tenths of an eV or, in the widest, by over 2 eV, so levels may lie further from one edge or both than is given, and one just inside the true gap may be missed."]}, "run_times": {"this_property": ["Our DFT code, r²SCAN single point (18 atoms, 32 k-points): 5 s on 4 vCPUs (Intel Xeon 6975P-C).", "Our DFT code, HSE06 single point with band energies (18 atoms, 3×3×3 k-mesh, bands at 1 k-point): 40 s on 16 vCPUs (AMD EPYC).", "Our DFT code, r²SCAN single point with band energies (18 atoms, 75 k-points, bands at 4 k-points): 12 s on 4 vCPUs (AMD EPYC).", "Our DFT code, r²SCAN DFPT Γ-point phonons, permittivity and Born charges with their ground state (18 atoms, 32 k-points, further k-points of its own for the field's response): 28 s on 16 vCPUs (AMD EPYC).", "pydefect, finite-size charge corrections, 7 runs: 2 to 3 s each on 4 vCPUs, summing to 16 s.", "Its runs, timed or not, include those on the perfect crystal, and the semilocal search for the defect's structures."]}}